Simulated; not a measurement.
{"formula": "LiGaTe2", "space_group": "I-42d", "property": "Seebeck coefficient against doping and temperature", "of": {"carriers": "electrons"}, "method": {"name": "Boltzmann equation at a constant relaxation time, on r²SCAN's bands with spin–orbit coupling and without rVV10", "program": "The DFT code and BoltzTraP2 26.3.1", "known_error": "In our only tests with gaps over 1 eV in r²SCAN, on three oxides and TiCoSb, whose gaps reach 2.2 eV, it fell short of all 14 measured coefficients, typically by a third."}, "notes": ["BoltzTraP2 interpolated the bands from 218 k-points that symmetry leaves distinct, and misses further points near the edges by about 2 meV.", "Each mass is that of one parabolic band with as many electrons and the same conductivity or Seebeck coefficient.", "The values without an axis are for grains of all orientations side by side.", "While one sign of carrier conducts, the coefficient depends on how the relaxation time changes with energy, and not on its length. The second set of values has scattering in proportion to the density of states, which in doped crystals missed measurements by more, nearly always falling short, and sometimes had the wrong sign.", "The highest power factor is sought among the dopings of 10¹⁷ to 10²¹ per cm³ that give the coefficient the carriers' own sign, and leave the Fermi level within 0.5 eV of the gap.", "Doping only moves the Fermi level in the static crystal's bands, which is crude at 10²¹ per cm³. Phonon drag and polarons are left out, and whether the crystal can be so doped or so heated isn't calculated.", "The remaining notes are on the crystal's structure and ground state.", "The gap in r²SCAN+rVV10 is typically 20 to 30% too narrow, by our tests.", "With spin–orbit coupling a gap in r²SCAN+rVV10 is usually too narrow, so it needn't be nearer the real one than the gap without."], "caution": "Some of these results are doubtful; see the notes after them.", "structure": {"cell": {"a": 6.335, "c": 11.754}, "sites": [["Li", "4a", 0, 0, 0], ["Ga", "4b", 0, 0, 0.5], ["Te", "8d", 0.2654, 0.25, 0.125]], "relaxed_in": "r²SCAN+rVV10", "starting_structure": "a calculated one from the Materials Project"}, "values": {"net_doping_per_cm3": [1e+18, 1e+19, 1e+20, 1e+21], "seebeck_coefficient_microvolt_per_K": {"300 K": [-564, -367, -187, -73], "600 K": [-680, -482, -290, -128], "900 K": [-740, -542, -346, -163]}, "seebeck_coefficient_with_scattering_by_density_of_states_microvolt_per_K": {"300 K": [-490, -293, -114, -27], "600 K": [-594, -396, -206, -62], "900 K": [-660, -462, -268, -101]}, "seebeck_coefficient_by_axis_microvolt_per_K": {"a": {"300 K": [-566, -370, -190, -73], "600 K": [-683, -486, -293, -129], "900 K": [-742, -544, -348, -165]}, "c": {"300 K": [-558, -361, -178, -72], "600 K": [-671, -474, -282, -125], "900 K": [-732, -534, -338, -158]}}, "conductivity_over_relaxation_time_1e18_per_ohm_m_s": {"300 K": [0.039, 0.39, 3.7, 27], "600 K": [0.031, 0.31, 3.0, 25], "900 K": [0.026, 0.26, 2.5, 22]}, "conductivity_over_relaxation_time_by_axis_1e18_per_ohm_m_s": {"a": {"300 K": [0.042, 0.41, 3.9, 31], "600 K": [0.034, 0.34, 3.3, 28], "900 K": [0.028, 0.28, 2.8, 25]}, "c": {"300 K": [0.034, 0.34, 3.1, 21], "600 K": [0.025, 0.25, 2.4, 19], "900 K": [0.02, 0.2, 2.0, 17]}}, "undoped_seebeck_coefficient_microvolt_per_K": {"900 K": 178}, "undoped_seebeck_coefficient_with_scattering_by_density_of_states_microvolt_per_K": {"900 K": 786}, "undoped_seebeck_coefficient_by_axis_microvolt_per_K": {"a": {"900 K": 98}, "c": {"900 K": 350}}, "undoped_conductivity_over_relaxation_time_1e18_per_ohm_m_s": {"900 K": 9.1e-05}, "undoped_conductivity_over_relaxation_time_by_axis_1e18_per_ohm_m_s": {"a": {"900 K": 9.3e-05}, "c": {"900 K": 8.7e-05}}, "undoped_carriers_of_each_sign_per_cm3": {"900 K": 1500000000000000.0}, "fermi_level_above_the_conduction_band_bottom_eV": {"300 K": [-0.1, -0.04, 0.03, 0.16], "600 K": [-0.28, -0.16, -0.03, 0.13], "900 K": [-0.48, -0.3, -0.11, 0.1]}, "conductivity_mass_in_electron_masses": {"300 K": [0.72, 0.72, 0.77, 1.0], "600 K": [0.91, 0.91, 0.94, 1.1], "900 K": [1.1, 1.1, 1.1, 1.3]}, "seebeck_mass_in_electron_masses": {"300 K": [1.7, 1.7, 1.8, 2.5], "600 K": [2.1, 2.1, 2.2, 2.5], "900 K": [2.2, 2.2, 2.3, 2.3]}, "highest_power_factor_over_relaxation_time_1e10_W_per_m_K2_s": {"300 K": 15, "600 K": 41, "900 K": 58}, "doping_at_that_power_factor_per_cm3": {"300 K": 4e+20, "600 K": 8e+20, "900 K": 9e+20}, "seebeck_coefficient_at_that_power_factor_microvolt_per_K": {"300 K": -104, "600 K": -142, "900 K": -169}, "gap_of_these_bands_eV": 1.83}, "ground_state": {"method": "r²SCAN+rVV10", "program": "dft", "energy_above_hull_meV_per_atom": 0, "magnetic_order": "none"}, "notes_on_the_results": {"notes": ["The bands have a gap of 1.83 eV, against a gap of 2.05 eV without spin–orbit coupling.", "Within 0.3 eV of their bottom, the conduction bands have minima at the zone-boundary point k = (0, 0, 1) (one valley, shared by 2 bands), at the zone-boundary point k = (0.5, 0.5, 0) (2 valleys, 0.01 eV higher), at the zone-boundary point k = (0.5, 0.5, 0) (2 valleys, 0.17 eV higher) and at Γ (one valley, 0.18 eV higher). Here k is in the reciprocal axes of the conventional cell. Valleys with a barrier of under 15 meV between them count as one.", "The undoped values hang on the gap, and the coefficient above all on the assumption that electrons and holes have the same relaxation time. At 900 K they hold only for a perfect crystal, since a real one's defects can outnumber so few carriers. At 900 K the coefficient can be tens of μV/K off, since the sums count no state over 18 kT from the Fermi level. At 300 and 600 K the gap is too wide for the sums to give them."]}, "run_times": {"this_property": ["r²SCAN single point, 2 runs (8 atoms): 9 s (36 k-points) and 10 s (200 k-points) on 4 vCPUs.", "r²SCAN single point with band energies, 2 runs (8 atoms, 36 k-points): 10 s (bands at 24 k-points) and 13 s (bands at 49 k-points) on 4 vCPUs.", "r²SCAN+SOC single point with band energies, 3 runs (8 atoms, 36 k-points): from 19 s (bands at 27 k-points) to 29 s (bands at 126 k-points) on 16 vCPUs, summing to 67 s.", "BoltzTraP2, band interpolation and Boltzmann transport (8 atoms, 16 bands, 218 irreducible k-points): 6 s on 4 vCPUs (AMD EPYC).", "BoltzTraP2, band interpolation and search for valleys (8 atoms, 16 bands, 218 irreducible k-points): 2 s on 4 vCPUs (Intel Xeon).", "Together these used 21 vCPU-minutes."]}}